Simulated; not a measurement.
{"formula": "C10H15CuN3O4", "space_group": "P-1", "property": "relaxed structure and formation energy", "method": {"name": "r²SCAN+rVV10", "program": "dft", "known_error": "On molecular and organic crystals with hydrogen in our tests, none with a Hubbard U, it put 14 formation energies 0.1 eV per atom below their measured enthalpies, and made volumes 5% too small, on average. Its competing phases and elements may have used any of our builds. Put on one zero, their energies agreed within 0.13 meV per atom in nine of ten, but about one magnetic run in fifty ended in another state."}, "notes": ["The hull is built from a list of measured and predicted phases of these elements, in the same method. Most of those were relaxed by a learned potential and then loosely by DFT, which in a few left the potential's cell as it was.", "In our tests the cohesive energies of 22 transition metals missed by 0.4 eV per atom on average, and a compound carries its elements' errors in proportion.", "The formation energy leaves out zero-point energy, which matters with so much hydrogen, and in our tests those of compounds rich in N–H bonds lay 0.06 to 0.19 eV per atom below their measured enthalpies.", "The cohesive energy is relative to free atoms, and not to free molecules.", "An organic compound can lie far above the hull and still keep, since its bonds change only over high barriers.", "The groups are judged by their atoms' distances, and leave out bonds to metals.", "A label such as N1 counts that element's sites, in the structure's order.", "The formation energy is relative to N₂ molecules, H₂ molecules, fcc Cu, graphite and O₂ molecules.", "Our list of phases has no other structure of this formula, so none was compared.", "r²SCAN binds monovalent Cu in oxides too weakly against divalent Cu and the metal, by about 0.1 eV for each Cu atom in our test against measurement. So it makes Cu₂O unstable against CuO and Cu, though the real one is stable.", "Without a U, the gap in r²SCAN+rVV10 of a compound with moments on an open d shell can be several times too narrow.", "r²SCAN+rVV10 can choose the wrong magnetic order, or give one to a crystal that really has none."], "caution": "Some of these results are doubtful; see the notes after them.", "structure": {"cell": {"a": 7.518, "b": 8.275, "c": 9.846, "alpha": 98.32, "beta": 94.02, "gamma": 101.9}, "sites": [["N", "2i", 0.112, 0.201, 0.109], ["N", "2i", 0.3108, 0.2312, 0.3051], ["N", "2i", 0.3961, 0.3729, 0.115], ["H", "2i", 0.0191, 0.1346, 0.1617], ["H", "2i", 0.0372, 0.5276, 0.2254], ["H", "2i", 0.0992, 0.3974, 0.0014], ["H", "2i", 0.0813, 0.2032, 0.8947], ["H", "2i", 0.0961, 0.4756, 0.388], ["H", "2i", 0.2242, 0.7158, 0.0959], ["H", "2i", 0.224, 0.9059, 0.0354], ["H", "2i", 0.2075, 0.7198, 0.9162], ["H", "2i", 0.2658, 0.5941, 0.2997], ["H", "2i", 0.2703, 0.516, 0.6206], ["H", "2i", 0.3537, 0.4666, 0.8633], ["H", "2i", 0.4108, 0.9519, 0.8456], ["H", "2i", 0.4154, 0.1682, 0.8748], ["H", "2i", 0.4476, 0.9109, 0.2478], ["H", "2i", 0.498, 0.2739, 0.475], ["Cu", "2i", 0.11, 0.0825, 0.4264], ["C", "2i", 0.0402, 0.2631, -0.0094], ["C", "2i", 0.08, 0.7324, 0.389], ["C", "2i", 0.1241, 0.5719, 0.3231], ["C", "2i", 0.1663, 0.7714, 0.0146], ["C", "2i", 0.2774, 0.2698, 0.1774], ["C", "2i", 0.267, 0.0389, 0.6855], ["C", "2i", 0.3987, 0.58, 0.6796], ["C", "2i", 0.4225, 0.0624, 0.7958], ["C", "2i", 0.473, 0.3064, 0.3735], ["C", "2i", 0.4455, 0.552, 0.8118], ["O", "2i", 0.0349, 0.2781, 0.5229], ["O", "2i", 0.111, 0.9591, 0.7072], ["O", "2i", 0.1581, 0.8655, 0.35], ["O", "2i", 0.3002, 0.1026, 0.5789]], "relaxed_in": "r²SCAN+rVV10", "before_relaxation": {"source": "a measured one from the Crystallography Open Database", "space_group": "P-1", "cell": {"a": 7.849, "b": 8.511, "c": 10.3, "alpha": 98.4, "beta": 92.7, "gamma": 105.6}, "sites": [["N", "2i", 0.0862, 0.2135, 0.1254], ["N", "2i", 0.2898, 0.2417, 0.301], ["N", "2i", 0.3689, 0.3709, 0.1129], ["H", "2i", 0.013, 0.148, 0.165], ["H", "2i", 0.0543, 0.5448, 0.2541], ["H", "2i", 0.0645, 0.3666, 0], ["H", "2i", 0.0716, 0.1922, 0.9293], ["H", "2i", 0.1009, 0.512, 0.3956], ["H", "2i", 0.2152, 0.7864, 0.0996], ["H", "2i", 0.2145, 0.9241, 0.014], ["H", "2i", 0.2215, 0.7487, 0.9466], ["H", "2i", 0.2478, 0.6201, 0.3225], ["H", "2i", 0.3072, 0.5294, 0.6619], ["H", "2i", 0.3849, 0.4936, 0.8698], ["H", "2i", 0.4083, 0.9919, 0.8111], ["H", "2i", 0.4264, 0.182, 0.8328], ["H", "2i", 0.4723, 0.8946, 0.2758], ["H", "2i", 0.4836, 0.2926, 0.4389], ["Cu", "2i", 0.1046, 0.0873, 0.423], ["C", "2i", 0.0238, 0.2487, 0.0013], ["C", "2i", 0.0756, 0.744, 0.3963], ["C", "2i", 0.124, 0.5914, 0.3367], ["C", "2i", 0.1746, 0.8077, 0.0163], ["C", "2i", 0.2529, 0.2767, 0.1811], ["C", "2i", 0.2639, 0.0568, 0.6693], ["C", "2i", 0.4202, 0.582, 0.7035], ["C", "2i", 0.4208, 0.0867, 0.7683], ["C", "2i", 0.4529, 0.3135, 0.3561], ["C", "2i", 0.4692, 0.5603, 0.826], ["O", "2i", 0.031, 0.2712, 0.5173], ["O", "2i", 0.117, 0.9728, 0.6953], ["O", "2i", 0.1449, 0.8752, 0.3546], ["O", "2i", 0.2898, 0.1179, 0.5667]]}}, "values": {"formation_energy_eV_per_atom": -0.344, "energy_above_hull_meV_per_atom": 162, "cohesive_energy_eV_per_atom": 4.65, "band_gap_eV": 1.55, "gap_is_direct": false, "least_direct_gap_eV": 1.57, "density_g_per_cm3": 1.72, "volume_Å3_per_atom": 8.94, "magnetic_order": "antiferromagnetic", "kind_of_order_is_decided_in_this_method": true, "net_moment_μB_per_formula_unit": 0.0, "covalent_groups_of_non_metals_per_formula_unit": {"C6H9N3": 1, "C2H3O2": 2}, "dimensions_of_bonding": 0, "is_polar": false, "nearest_neighbours_Å": {"N–H": 1.02, "H–C": 1.08, "C–O": 1.26, "N–C": 1.33, "Cu–O": 1.96}, "neighbours": {"N1": "1 H at 1.02 Å and 2 C at 1.34 and 1.45 Å (C–N–C 123°)", "N2": "2 C at 1.33 and 1.36 Å (116° apart) and 1 Cu at 2.27 Å", "N3": "2 C at 1.33 and 1.35 Å (116° apart)", "H1": "1 N at 1.02 Å, facing 1 O at 1.84 Å (N–H···O 166°)", "H2, H3, H4, H5, H6, H7, H8, H9, H10, H11, H12, H13, H14 and H15": "1 C at 1.08 to 1.10 Å", "Cu": "4 O (3 at 1.96 and 1 at 1.98 Å), 1 N at 2.27 Å and 1 Cu at 2.58 Å", "C1": "2 H at 1.10 Å (107° apart), 1 N at 1.45 Å and 1 C at 1.52 Å (N–C–C 109°)", "C2 and C6": "2 O at 1.26 to 1.27 Å (125 to 126° apart) and 1 C at 1.50 Å", "C3, C4 and C8": "3 H at 1.09 to 1.10 Å and 1 C at 1.50 to 1.52 Å", "C5": "3 N (1 at 1.34, 1 at 1.35 and 1 at 1.36 Å)", "C7": "1 H at 1.08 Å and 2 C at 1.39 Å (C–C–C 116°)", "C9 and C10": "1 H at 1.09 Å, 1 N at 1.33 Å and 1 C at 1.39 Å (N–C–C 123°)", "O1, O2, O3 and O4": "1 C at 1.26 to 1.27 Å and 1 Cu at 1.96 to 1.98 Å (C–O–Cu 121 to 123°)"}, "lowest_mixture_of_other_formulas": [{"formula": "NH3·H2O", "space_group": "Pbca", "share_of_atoms": 0.424, "formation_energy_eV_per_atom": -0.675}, {"formula": "C", "share_of_atoms": 0.288}, {"formula": "(NH4)2CO3·H2O", "space_group": "Pnma", "share_of_atoms": 0.258, "formation_energy_eV_per_atom": -0.855, "structure_is_from": "OQMD"}, {"formula": "Cu", "share_of_atoms": 0.03}], "energy_above_that_mixture_meV_per_atom": 162}, "measured": ["Measured at an unlisted temperature: a = 7.849 Å, b = 8.511 Å, c = 10.300 Å, α = 98.40°, β = 92.70° and γ = 105.60° (Aiyub et al., Acta Crystallographica E, 2010; COD 2227509). The relaxed volume is 9.7% smaller. In the measured cell, the relaxed fractional coordinates put the farthest atom 0.62 Å from its measured place."], "notes_on_the_results": {"notes": ["DFT reaches this structure both by itself and after a learned potential has taken the relaxation's first steps. No distortion of lower symmetry was looked for, except any that an order of spins or orbitals brings, so the crystal may be unstable against one.", "Some of its opposed spins lie within one molecule or ion, so they may only be paired there, with no long-range order.", "Its volume ends 10% smaller than in the measured structure from which it began. The calculation leaves out thermal and zero-point expansion.", "The strongest bonds, judged by their lengths, form separate Cu₂C₂₀O₈N₆H₃₀ groups, and the shortest contact between those is H–O at 2.25 Å. Between atoms other than H it is C–C at 3.17 Å.", "The band gap is indirect, from the zone-boundary point k = (0.5, −0.5, 0.5) to the zone-boundary point k = (0.5, 0, −0.5). The least direct gap lies at the zone-boundary point k = (0.5, 0, 0). Here k is in the reciprocal axes of the conventional cell."]}, "run_times": {"relaxation_and_ground_state": ["The learned potential PET-MAD, first guess at the structure, which DFT may not use (66 atoms): 53 s on 4 vCPUs (AMD EPYC).", "r²SCAN+rVV10 single point, 26 runs: from 7 s (66 atoms, 12 k-points, light settings) to 28 s (66 atoms, 18 k-points, spin-polarised, light settings) on 16 vCPUs, summing to 7.0 min.", "r²SCAN+rVV10 relaxation, 7 runs (66 atoms, spin-polarised): from 12 s (12 k-points, 2 steps) to 2.5 min (75 k-points, 2 steps) on 16 vCPUs, summing to 7.3 min.", "r²SCAN+rVV10 single point with band energies, 2 runs (66 atoms, 75 k-points, spin-polarised): 2.2 min (bands at 95 k-points) and 2.5 min (bands at 104 k-points) on 16 vCPUs (AMD EPYC).", "Together these used 5.1 vCPU-hours."]}}